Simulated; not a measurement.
{"formula": "Hf3TiRh4", "space_group": "P4/mmm", "property": "Bader charges", "method": {"name": "r²SCAN, with Bader's analysis of the density", "program": "our DFT code", "known_error": "In our tests on over 100 crystals, our DFT code's and VASP's mean charges of an element differed by 0.01 e in the median, and by about 0.3 e at most, in perchlorates, where our DFT code's match a calculation with all the electrons."}, "notes": ["A Bader charge is not an oxidation state: in a salt it's usually smaller, and in an alloy it also counts how the atoms share the space.", "Our own script averages the atoms' charges, and gives any maximum of the density on a bond between two like atoms of a non-metal or metalloid to those atoms.", "Electrons between the atoms, as in an electride, count as an atom's unless the density has a maximum there.", "The values leave out spin–orbit coupling."], "structure": {"cell": {"a": 3.154, "c": 13.331}, "sites": [["Hf", "1a", 0, 0, 0], ["Hf", "2g", 0, 0, 0.2584], ["Ti", "1b", 0, 0, 0.5], ["Rh", "2h", 0.5, 0.5, 0.1323], ["Rh", "2h", 0.5, 0.5, 0.3876]], "relaxed_in": "r²SCAN", "starting_structure": "a calculated one from the Alexandria database"}, "values": {"mean_charges_e": {"Hf": 1.59, "Ti": 1.47, "Rh": -1.56}, "mean_basin_volumes_Å3": {"Hf": 13.3, "Ti": 9.7, "Rh": 20.8}}, "ground_state": {"method": "r²SCAN", "program": "our DFT code", "energy_above_hull_meV_per_atom": 82, "magnetic_order": "none"}, "run_times": {"this_property": ["Our DFT code, r²SCAN single point with Bader charges (8 atoms, 676 k-points): 32 s on 4 vCPUs (AMD EPYC)."]}}